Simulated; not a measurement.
{"formula": "ScPt2In2", "space_group": "Pmmn", "property": "relaxed structure and formation energy", "method": {"name": "r²SCAN", "program": "our DFT code", "known_error": "On alloys and other crystals with few anions or none in our tests, it missed measured formation enthalpies by 0.05 eV per atom and volumes by 1.5% on average. Its competing phases and elements may have used any of our builds. Put on one zero, their energies agreed within 0.13 meV per atom in nine of ten, but about one magnetic run in fifty ended in another state."}, "notes": ["A learned potential took the relaxation's first steps, and DFT finished it. No distortion of lower symmetry was looked for, except any that an order of spins or orbitals brings, so the crystal may be unstable against one.", "The values with spin–orbit coupling rest on a further run, with no atom moved. All the others leave it out. In our tests on six compounds, our DFT code and VASP differed by 0.01 eV per atom on average in the coupling's effect on the formation energy.", "The hull is built from a list of measured and predicted phases of these elements, in the same method. Most of those were relaxed by a learned potential and then loosely by DFT, which in a few left the potential's cell as it was.", "In our tests the cohesive energies of 22 transition metals missed by 0.4 eV per atom on average, and a compound carries its elements' errors in proportion.", "The states at the Fermi level are averaged over about 0.1 eV.", "A label such as Pt1 counts that element's sites, in the structure's order.", "The formation energy is relative to hcp Sc (ferromagnetic in r²SCAN, unlike the real metal; the moments lower that metal by about 40 meV per Sc atom), fcc Pt and tetragonal In.", "Our list of phases has no other structure of this formula, so none was compared."], "values": {"formation_energy_eV_per_atom": -0.89, "energy_above_hull_meV_per_atom": 10, "cohesive_energy_eV_per_atom": 4.93, "band_gap_eV": 0.0, "states_at_fermi_level_per_eV_per_atom": 0.46, "unenhanced_sommerfeld_coefficient_mJ_per_K2_per_mol_of_atoms": 1.09, "density_g_per_cm3": 10.95, "volume_Å3_per_atom": 20.16, "magnetic_order": "none", "formation_energy_with_spin_orbit_eV_per_atom": -0.865, "band_gap_with_spin_orbit_eV": 0.0, "states_at_fermi_level_with_spin_orbit_per_eV_per_atom": 0.44, "dimensions_of_bonding": 3, "is_polar": false, "nearest_neighbours_Å": {"Pt–In": 2.74, "Sc–Pt": 2.75}, "neighbours": {"Sc": "6 Pt (2 at 2.75, 2 at 2.77 and 2 at 2.89 Å) and 6 In (5 at 3.21 and 1 at 3.39 Å)", "Pt1": "6 In (2 at 2.74, 2 at 2.79 and 2 at 2.80 Å) and 2 Sc at 2.77 Å", "Pt2": "4 Sc (2 at 2.75 and 2 at 2.89 Å), 4 In (2 at 2.79 and 2 at 2.91 Å) and 4 Pt at 3.22 Å", "In1": "4 Pt (2 at 2.79 and 2 at 2.80 Å), 5 In (1 at 3.17 and 4 at 3.21 Å) and 1 Sc at 3.21 Å", "In2": "6 Pt (2 at 2.74, 2 at 2.79 and 2 at 2.91 Å), 1 In at 3.17 Å and 5 Sc (4 at 3.21 and 1 at 3.39 Å)"}, "lowest_mixture_of_other_formulas": [{"formula": "ScPt2In", "space_group": "Pmma", "share_of_atoms": 0.4, "formation_energy_eV_per_atom": -1.022, "structure_is_from": "our own calculations"}, {"formula": "PtIn2", "space_group": "Fm-3m", "share_of_atoms": 0.3, "formation_energy_eV_per_atom": -0.608, "structure_is_from": "the Materials Project"}, {"formula": "ScPtIn", "space_group": "P-62m", "share_of_atoms": 0.3, "formation_energy_eV_per_atom": -1.027, "structure_is_from": "the Materials Project"}], "energy_above_that_mixture_meV_per_atom": 10}, "structure": {"origin_choice": 2, "cell": {"a": 4.532, "b": 4.554, "c": 9.768}, "sites": [["Sc", "2a", 0.25, 0.25, 0.171], ["Pt", "2b", 0.25, 0.75, 0.3333], ["Pt", "2b", 0.25, 0.75, 0.9888], ["In", "2a", 0.25, 0.25, 0.4997], ["In", "2a", 0.25, 0.25, 0.8243]], "relaxed_in": "r²SCAN", "before_relaxation": {"source": "a calculated one from the Alexandria database", "space_group": "Pmmn", "origin_choice": 2, "cell": {"a": 4.567, "b": 4.582, "c": 9.856}, "sites": [["Sc", "2a", 0.25, 0.25, 0.1707], ["Pt", "2b", 0.25, 0.75, 0.333], ["Pt", "2b", 0.25, 0.75, 0.9888], ["In", "2a", 0.25, 0.25, 0.4996], ["In", "2a", 0.25, 0.25, 0.8244]]}}, "notes_on_the_results": {"notes": ["The relaxed crystal is itself among the listed phases, one from Alexandria.", "No lower state came from starting with parallel or opposed spins."]}, "run_times": {"relaxation_and_ground_state": ["The learned potential PET-MAD, first guess at the structure, which DFT may not use (10 atoms): 10 s on 4 vCPUs (AMD EPYC).", "Our DFT code, r²SCAN single point, 13 runs: from 5 s (10 atoms, 160 k-points, light settings) to 1.7 min (20 atoms, 80 k-points, spin-polarised, light settings) on 4 vCPUs, summing to 5.8 min.", "Our DFT code, r²SCAN single point (20 atoms, 96 k-points, spin-polarised, light settings): 12 s on 16 vCPUs (AMD EPYC).", "Our DFT code, r²SCAN relaxation, 2 runs (10 atoms): 47 s (196 k-points, 5 steps) and 64 s (448 k-points, 4 steps) on 4 vCPUs (Intel Xeon Platinum 8259CL).", "Our DFT code, r²SCAN single point with band energies (10 atoms, 216 k-points, bands at 203 k-points): 23 s on 4 vCPUs (AMD EPYC).", "Our DFT code, r²SCAN single point with density of states (10 atoms, 147 k-points, 1,176-point k-mesh for the density of states): 64 s on 4 vCPUs (AMD EPYC 7R43).", "Our DFT code, r²SCAN+SOC single point with density of states (10 atoms, 147 k-points, 1,176-point k-mesh for the density of states): 55 s on 16 vCPUs (Intel Xeon).", "Together these used 55 vCPU-minutes."]}}